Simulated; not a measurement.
{"formula": "Ba6Rh2PBr3", "space_group": "C2/m", "property": "refractive index and optical absorption", "method": {"name": "r²SCAN+rVV10 by independent particles, moved to HSE06's gap, without excitons, local fields, phonons or spin–orbit coupling", "program": "dft", "known_error": "In our tests on 54 crystals with direct gaps over 1.2 eV, it missed the refractive index measured below the gap by 3% on average, while Abbe numbers were about a quarter too high, and absorption near the edge was often only half the measured."}, "notes": ["The onsets share the error of HSE06's gap. In our tests on 13 compounds of Ru, Rh or Os without moments, to which it gave under 2.3 eV, HSE06's gap was always wider than the measured one, by 0.35 eV on average.", "Coordinates of k are in the reciprocal axes of the conventional cell.", "The remaining notes are on the crystal's structure and ground state.", "In our tests on compounds of Rh, Ir, Pd, Pt or Au with oxygen or a halogen, the gap in r²SCAN+rVV10 was typically 30 to 50% narrower than HSE06's, which may itself be too wide."], "values": {"refractive_index_at_long_wavelengths": 2.88, "electronic_permittivity": 8.29, "refractive_index_at_589_nm": 3.29, "refractive_index_at_589_nm_by_polarisation": {"at 7° from c": 3.24, "along b": 3.32, "nearly perpendicular to the bc plane": 3.32}, "birefringence_at_long_wavelengths": 0.155, "birefringence_at_589_nm": 0.081, "abbe_number": null, "onset_of_direct_absorption_at_1_per_μm_eV": 1.48, "onset_above_band_gap_eV": 0.28, "onset_of_direct_absorption_at_10_per_μm_eV": 1.78, "direct_absorption_at_589_nm_per_μm": 29, "efficiency_of_an_ideal_solar_cell_0.5_μm_thick_by_direct_absorption_percent": 25.3}, "structure": {"cell": {"a": 7.876, "b": 13.642, "c": 8.264, "beta": 108.54}, "sites": [["Ba", "4i", 0.2705, 0, 0.7909], ["Ba", "8j", 0.2398, 0.1701, 0.2092], ["Rh", "4g", 0, 0.3331, 0], ["P", "2a", 0, 0, 0], ["Br", "2d", 0, 0.5, 0.5], ["Br", "4h", 0, 0.1651, 0.5]], "relaxed_in": "r²SCAN+rVV10", "starting_structure": "a calculated one from the Alexandria database"}, "ground_state": {"method": "r²SCAN+rVV10", "program": "dft", "energy_above_hull_meV_per_atom": 0, "magnetic_order": "none"}, "notes_on_the_results": {"notes": ["Every transition is moved up by 0.08 eV, which makes the least direct gap 1.21 eV, as in HSE06. That is also its band gap, to within 0.02 eV.", "The transition across r²SCAN+rVV10's least direct gap, at the zone-boundary point k = (0, 0, 0.5), is forbidden or nearly so: its Kane energy 2|p|²/m is under 0.01 eV. The first transition at that point whose mean Kane energy is 1 eV or more lies 0.61 eV higher.", "Some polarisation reaches 1 per μm at 1.46 eV, and at 1.58 eV all of them do, a spread of 0.12 eV. The first polarisation lies at 8° from a and the last nearly perpendicular to the ab plane, 74° apart.", "Up to 8 eV, the mean ε₂, smoothed by 0.1 eV, has peaks of 11 at 2.4 eV and 4.9 at 5.1 eV.", "Light of 589 nm lies above the direct gap, so the index there is the real part of a complex one, which we haven't tested and which can change fast with the wavelength. The mean index doesn't rise from 656 nm to 486, where it is 3.99 and 2.75, so it has no Abbe number.", "Sunlight (AM1.5G) offers 39.9 mA/cm² above the band gap of 1.20 eV, of which a film 500 nm thick on a mirror, with no reflection at its front, absorbs 30.5. With only the radiative loss of a perfect absorber with that gap, a film's efficiency would be 25.3%."]}, "run_times": {"this_property": ["HSE06 single point with band energies (12 atoms, 36 k-points, bands at 4 k-points): 20 s on 32 vCPUs (AMD EPYC).", "r²SCAN+rVV10 single point with independent-particle optics (12 atoms, 36 k-points, 172 bands, k·p interpolation between the k-points): 1.7 min on 4 vCPUs (Intel Xeon).", "r²SCAN+rVV10 single point with independent-particle optics (12 atoms, 36 k-points, 1 k-point for the optics, 61 empty bands): 54 s on 4 vCPUs (Intel Xeon).", "Together these used 21 vCPU-minutes."]}}